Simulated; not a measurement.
{"formula": "Ti2Ir6B", "space_group": "Fm-3m", "property": "relaxed structure and formation energy", "method": {"name": "r²SCAN", "program": "our DFT code", "known_error": "On alloys and other crystals with few anions or none in our tests, it missed measured formation enthalpies by 0.05 eV per atom and volumes by 1.5% on average. Its competing phases and elements may have used any of our builds. Put on one zero, their energies agreed within 0.13 meV per atom in nine of ten, but about one magnetic run in fifty ended in another state."}, "notes": ["A learned potential took the relaxation's first steps, and DFT finished it. No distortion of lower symmetry was looked for, except any that an order of spins or orbitals brings, so the crystal may be unstable against one.", "The values with spin–orbit coupling rest on a further run, with no atom moved. All the others leave it out. In our tests on six compounds, our DFT code and VASP differed by 0.01 eV per atom on average in the coupling's effect on the formation energy.", "The hull is built from a list of measured and predicted phases of these elements, in the same method. Most of those were relaxed by a learned potential and then loosely by DFT, which in a few left the potential's cell as it was.", "In our tests the cohesive energies of 22 transition metals missed by 0.4 eV per atom on average, and a compound carries its elements' errors in proportion.", "The states at the Fermi level are averaged over about 0.1 eV.", "The formation energy is relative to ω-Ti (lower in r²SCAN than its usual form), fcc Ir and α-rhombohedral B."], "values": {"formation_energy_eV_per_atom": -0.761, "energy_above_hull_meV_per_atom": 5, "cohesive_energy_eV_per_atom": 7.24, "band_gap_eV": 0.0, "states_at_fermi_level_per_eV_per_atom": 0.33, "unenhanced_sommerfeld_coefficient_mJ_per_K2_per_mol_of_atoms": 0.78, "density_g_per_cm3": 16.98, "volume_Å3_per_atom": 13.69, "magnetic_order": "none", "formation_energy_with_spin_orbit_eV_per_atom": -0.738, "band_gap_with_spin_orbit_eV": 0.0, "states_at_fermi_level_with_spin_orbit_per_eV_per_atom": 0.33, "dimensions_of_bonding": 3, "is_polar": false, "nearest_neighbours_Å": {"Ir–B": 2.04, "Ti–Ir": 2.79}, "neighbours": {"Ti": "12 Ir at 2.79 Å [cuboctahedron]", "Ir": "1 B at 2.04 Å, 8 Ir (4 at 2.69 and 4 at 2.89 Å) and 4 Ti at 2.79 Å", "B": "6 Ir at 2.04 Å [BIr₆ octahedron]"}, "shortest_distances_of_other_pairs_Å": {"Ti–Ti": 3.95}, "lowest_mixture_of_other_formulas": [{"formula": "Ti4Ir12B", "space_group": "P4/mmm", "share_of_atoms": 0.885, "formation_energy_eV_per_atom": -0.791, "structure_is_from": "our own calculations"}, {"formula": "Ir4B3", "space_group": "Fmm2", "share_of_atoms": 0.073, "formation_energy_eV_per_atom": -0.26, "structure_is_from": "our own calculations"}, {"formula": "TiB2", "space_group": "P6/mmm", "share_of_atoms": 0.042, "formation_energy_eV_per_atom": -1.115, "structure_is_from": "the Materials Project"}], "energy_above_that_mixture_meV_per_atom": 5}, "structure": {"cell": {"a": 7.898}, "sites": [["Ti", "8c", 0.25, 0.25, 0.25], ["Ir", "24e", 0.2588, 0, 0], ["B", "4a", 0, 0, 0]], "relaxed_in": "r²SCAN", "before_relaxation": {"source": "a calculated one, made by putting other elements into a structure from the Materials Project or the Crystallography Open Database and relaxing it with the learned potential PET-OMat", "space_group": "Fm-3m", "cell": {"a": 7.949}, "sites": [["Ti", "8c", 0.25, 0.25, 0.25], ["Ir", "24e", 0.2591, 0, 0], ["B", "4a", 0, 0, 0]]}}, "notes_on_the_results": {"notes": ["Learned potentials relaxed some other structures of this formula and put them higher, and DFT didn't calculate them. The nearest is in space group P4/mmm, and is estimated to lie about 105 meV per atom higher.", "The relaxed crystal is itself among the listed phases, one built by analogy with a form of Ti₂Rh₆B.", "No lower state came from starting with parallel spins."]}, "run_times": {"relaxation_and_ground_state": ["The learned potential PET-MAD, first guess at the structure, which DFT may not use (9 atoms): 26 s on 4 vCPUs (Intel Xeon).", "Our DFT code, r²SCAN single point, 5 runs (9 atoms): from 6 s (4×4×4 k-mesh, spin-polarised) to 10 s (9×9×9 k-mesh) on 4 vCPUs (AMD EPYC), summing to 35 s.", "Our DFT code, r²SCAN relaxation (9 atoms, 7×7×7 k-mesh, 5 steps): 11 s on 4 vCPUs (AMD EPYC).", "Our DFT code, r²SCAN single point with band energies (9 atoms, 7×7×7 k-mesh, bands at 72 k-points): 11 s on 4 vCPUs (AMD EPYC).", "Our DFT code, r²SCAN single point with density of states (9 atoms, 6×6×6 k-mesh, 12×12×12 k-mesh for the density of states): 8 s on 4 vCPUs (AMD EPYC).", "Our DFT code, r²SCAN+SOC single point with density of states (9 atoms, 6×6×6 k-mesh, 12×12×12 k-mesh for the density of states): 12 s on 16 vCPUs (AMD EPYC).", "Together these used 9.3 vCPU-minutes."]}}